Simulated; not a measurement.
{"formula": "AgCoSe2", "space_group": "R-3m", "property": "band gap", "method": {"name": "HSE06, without phonons or spin–orbit coupling, but for the values that name the coupling", "program": "dft", "known_error": "In our tests on eight compounds of Cr, Fe, Co or Ni without moments, HSE06's gap was always wider than the measured one, by 0.5 to 2.3 eV, about as much as it lay above plain r²SCAN's."}, "notes": ["If this gap lies between the filled and the empty d levels of Co, HSE06 may overstate it, since in pyrite it sets such levels over 1 eV farther apart than GW does (Zhang and Jiang, 2021, Front. Chem. 9, 747972).", "HSE06's band edges were sought on its k-mesh, at points where the ground state's bands lie at or near their edges, and where its own levels pointed to a narrower gap. So a place that symmetry doesn't fix is usually taken from those bands, and is only rough.", "The change that spin–orbit coupling makes to the gap is from HSE06 made self-consistent with it.", "Coordinates of k are in the reciprocal axes of the conventional cell."], "values": {"band_gap_eV": 0.56, "gap_type": "indirect", "valence_top_at": "zone-boundary point k = (0, 0, 1.5)", "conduction_bottom_at": "near k = (0, 0.31, 0.89)", "least_direct_gap_eV": 2.0, "least_direct_gap_at": "near k = (0, 0.25, 1.25)", "band_gap_with_spin_orbit_eV": 0.38, "least_direct_gap_with_spin_orbit_eV": 1.98}, "structure": {"cell": {"a": 3.53, "c": 22.306}, "sites": [["Ag", "3a", 0, 0, 0], ["Co", "3b", 0, 0, 0.5], ["Se", "6c", 0, 0, 0.1121]], "relaxed_in": "r²SCAN", "starting_structure": "a calculated one from the Alexandria database"}, "ground_state": {"method": "r²SCAN", "program": "dft", "energy_above_hull_meV_per_atom": 16, "band_gap_eV": 0.06, "magnetic_order": "none"}, "run_times": {"this_property": ["HSE06 single point with band energies (4 atoms, 256 k-points, bands at 3 k-points): 19 s on 16 vCPUs (AMD EPYC).", "HSE06 single point (4 atoms, 256 k-points): 9 s on 16 vCPUs (AMD EPYC).", "r²SCAN+SOC single point with band energies (4 atoms, 432 k-points, with a search for the band edges over many further k-points): 8 s on 16 vCPUs (AMD EPYC).", "HSE06+SOC single point with band energies (4 atoms, 256 k-points, bands at 1 k-point): 53 s on 16 vCPUs (AMD EPYC).", "Together these used 24 vCPU-minutes."]}}